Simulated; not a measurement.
{"step": "TiHCl* → TiH* + Cl*", "face": "TiN(100)", "about": "Part of a network of reactions for the thermal atomic layer deposition of TiN on itself. The slab was cut from the crystal at rev-vdW-DF2's lattice (a = 4.230 Å), and is 6.4 Å thick, with its lowest 50% of atoms held and N and Ti outermost. In rev-vdW-DF2 it had the lowest surface energy of 6 endings with the film's own formula, of 6 low-index faces that aren't polar, each in its smallest cell. In rev-vdW-DF2's tests of this slab with Cl, CO and an adatom, a finer k-mesh than the energies' moved an energy of adsorption by up to 0.03 eV (1.4%), a wider cell (where the site was the same) by 0.010 eV (0.5%), and more held layers by 0.12 eV (6.2%), where the percentages are of those energies' mean size. Its low work function can bring the program's warning of density in the vacuum, but 7.5 Å more vacuum moved the energies of NH₃, NH₂ and Br by under 0.001 eV (0.1% of their binding). Vibrations are taken on a rigid slab, so by the reduced mass the stretch of a bond to one of its N, other than H's, can be a quarter or more too low.", "method": "Plane-wave PAW DFT in our DFT code. rev-vdW-DF2 made the structures and vibrations, from starts that learned potentials proposed, and r²SCAN+rVV10, optB88-vdW and RPBE are single points on those structures. optB88-vdW is close kin to rev-vdW-DF2, so their agreement shows little, and RPBE has no dispersion, so it binds large fragments too weakly. A star marks what is adsorbed. Each fragment is alone in its cell on a clean face, where a film that grows is crowded and rough. Energies are electronic, with no zero-point energy unless they say so. The slab is Ti48N48, with its lowest 48 atoms held, in a cell of 1.07 nm² by 22.5 Å, with a dipole correction. Its k-mesh is 2×2 shifted for structures and 3×3 for energies, which are extrapolated from a Gaussian smearing of 0.2 eV. Each energy had a search for lower electronic states. rev-vdW-DF2's also tested for a magnet, and the other methods have spin only where it found one. Wavenumbers are with the slab held still, so by the reduced mass the stretch of a bond to one of its atoms is too low, by up to about half where that atom is much the lighter. Reactants and products are each at their lowest found, and apart, from runs that aren't among those timed here. Atoms count as bonded within 1.22 times the sum of their covalent radii plus 0.1 Å, and hollows of different stacking aren't told apart.", "search": "The learned potential PET-MAD began 18 scans and 40 guesses with the bonds half made, and refined the lowest, which it also tried at 24 other places. Another learned potential climbed from 32 copies of the lowest tops. DFT tried 3 of the lowest paths, and a lower one may exist. Moves between sites and conformers are taken to be faster than the step. One calculator jumped between all these structures, which is the likely cause of any warning on its trajectory's energy.", "known_errors": ["Against 15 barriers of small molecules on Ru, Rh, Ir and NiAl, derived from measurements (three are those of functionals that match molecular beams, one of them RPBE), the mean absolute error was 0.41 eV (46% of the mean size) in rev-vdW-DF2, 0.50 (55%) in r²SCAN+rVV10, 0.35 (39%) in optB88-vdW and 0.16 (18%) in RPBE. On average rev-vdW-DF2 put the 7 from the gas 0.56 eV (77%) too low, the 5 splittings on the surface 0.29 eV (31%) too low and the 3 recombinations 0.28 eV (22%) too high. In rev-vdW-DF2, 29 differences between them of over 0.2 eV (0.87 on average) were 58% off, and 86% had the right sign. So rev-vdW-DF2 missed our pass mark (0.2 eV and 25%, with differences under 50% off and 85% right in sign). RPBE met it. Trends between faces are barely tested. No measured case had a halogen, a precursor or a large ligand, or was on Mo or a silicide.", "In all 26 whole reactions that were checked against tabulated enthalpies (of metal halides, carbonyls and RuO₄), all four methods put the way from the gaseous precursor to the film too far uphill, by a mean 1.6 to 1.9 eV a molecule (47% to 57% of the mean size). Their spread doesn't show this error, and how it's shared among the steps is unknown.", "A random 162 steps were searched again on PET-MAD alone, about three times as hard and from another seed. In rev-vdW-DF2 its top was over 0.1 eV lower (about 14% of a typical barrier) in 24, and that much higher in 11. Only 10 of the lower ones were converged saddles that lead to the products, and those were at most 0.5 eV lower.", "As a test of the program alone, VASP made r²SCAN+rVV10 single points on the same structures for 1099 steps of smaller fragments without spin. Its barriers differed from our DFT code's by a mean 0.004 eV (0.6% of their mean size), and by at most 0.03."], "outcome": "The top is a saddle that was converged on DFT's forces, with a negative curvature along its mode. DFT relaxations from its two sides gave the structures before and after it. Those could stop at 0.05 eV/Å, so either may be a shelf and no true minimum.", "top_above_the_reactants_eV": {"rev-vdW-DF2": 1.57, "r²SCAN+rVV10": 1.65, "optB88-vdW": 1.55, "RPBE": 1.55, "range": "0.10 eV, 6% of their mean size (0.10 eV without RPBE)"}, "reaction_energy_eV": {"rev-vdW-DF2": 1.54, "r²SCAN+rVV10": 1.44, "optB88-vdW": 1.5, "RPBE": 1.43, "range": "0.11 eV, 7% of their mean size (0.10 eV without RPBE)", "signs": "agree"}, "rates": {"about": "By transition-state theory, at kT/h over the highest in free energy of the top and the two sides, with no tunnelling, diffusion or count of equivalent paths. Where two fragments meet, a constant is per site, and is to be multiplied by both coverages. The adsorbate's atoms vibrate harmonically on a rigid slab, with imaginary modes and those under 50 cm⁻¹ raised to that, which understates the entropy of what is loosely bound.", "°C": [200, 300, 400], "forward": {"rev-vdW-DF2_zero_point_change_to_the_top_eV": -0.02, "rev-vdW-DF2_prefactor_over_the_top_at_300_°C_per_s": "3.9e+12", "log10_rate_constant_per_s": {"rev-vdW-DF2": [-4.0, -1.1, 1.0], "r²SCAN+rVV10": [-4.9, -1.8, 0.4], "optB88-vdW": [-3.7, -0.9, 1.2], "RPBE": [-3.7, -0.9, 1.2], "range": [1.2, 0.9, 0.8], "range_without_RPBE": [1.2, 0.9, 0.8]}}, "backward": {"rev-vdW-DF2_zero_point_change_to_the_top_eV": 0.0, "rev-vdW-DF2_prefactor_over_the_top_at_300_°C_per_s": "1.8e+12", "log10_rate_constant_per_s": {"rev-vdW-DF2": [11.8, 11.9, 12.0], "r²SCAN+rVV10": [9.9, 10.3, 10.6], "optB88-vdW": [11.7, 11.8, 11.9], "RPBE": [10.9, 11.2, 11.3], "range": [1.9, 1.6, 1.4], "range_without_RPBE": [1.9, 1.6, 1.4]}}}, "in_rev-vdW-DF2": {"apart": {"TiHCl*": "Ti to 1 N and 4 Ti; Cl to 1 Ti; H to 1 Ti", "TiH*": "Ti to 1 N and 4 Ti; H to 1 Ti", "Cl*": "Cl to 1 Ti"}, "along_the_path": {"before": {"eV_against_the_top_on_the_structures_mesh": -1.58, "parting_Ti1–Cl2_Å": 2.32, "bonded": "Ti to 1 N and 4 Ti; Cl to 1 Ti; H to 1 Ti"}, "top": {"eV_against_the_top_on_the_structures_mesh": 0.0, "parting_Ti1–Cl2_Å": 3.84, "bonded": "Ti to 1 N and 4 Ti; Cl to 1 Ti; H to 1 Ti"}, "after": {"eV_against_the_top_on_the_structures_mesh": -0.05, "parting_Ti1–Cl2_Å": 4.6, "bonded": "Ti to 1 N and 4 Ti; Cl to 1 Ti; H to 1 Ti"}}, "at_the_top": {"bonds_to_the_slab_Å": {"Ti1–N(s)": [1.87], "Ti1–Ti(s)": [2.78, 2.9, 2.95, 3.1], "Cl2–Ti(s)": [2.51], "H3–Ti(s)": [1.95]}, "own_bonds_Å": {"Ti1–H3": 1.82}, "bader_charge_e": -0.37, "bader_charges_e": {"Ti1": 0.92, "Cl2": -0.73, "H3": -0.55}, "work_function_eV": {"clean": 3.17, "with_it": 3.76}, "d_band_centre_of_the_bonded_atoms_when_clean_eV": 0.79, "largest_move_of_a_slab_atom_Å": 0.16, "wavenumbers_cm-1": "53i 82 99 127 204 324 563 1019 1346", "structure_Å": "Ti1 0.00 0.00 1.84; Cl2 -3.20 -2.06 2.39; H3 1.74 0.53 1.85; Ti(s) -2.13 -0.21 -0.10; Ti(s) 0.46 -1.93 -0.10; Ti(s) 2.17 0.67 -0.05; Ti(s) -0.42 2.38 -0.09; N(s) 0.01 0.22 -0.02; Ti(s) -3.69 -2.66 0.01"}}, "run_times": ["a search for a fragment's poses with the learned potential PET-MAD (99 atoms): 219 s on 16 vCPUs (Intel Xeon).", "a search for a step's saddles with the learned potential PET-MAD (99 atoms): 403 s on 16 vCPUs (AMD EPYC).", "rev-vdW-DF2 search for a saddle and its ends in our DFT code, with the learned potential PET-MAD choosing the steps (99 atoms): 1,645 s on 16 vCPUs (AMD EPYC).", "rev-vdW-DF2 relaxation of a slab in our DFT code (96 atoms): 72 s on 16 vCPUs (Intel Xeon).", "rev-vdW-DF2 single point on a slab in our DFT code, with a search for lower electronic states, 3 runs (96 to 99 atoms): 50 to 363 s each on 16 vCPUs (AMD EPYC, Intel Xeon).", "r²SCAN+rVV10 single point on a slab in our DFT code, with a search for lower electronic states, 2 runs (96 to 99 atoms): 131 to 199 s each on 16 vCPUs (AMD EPYC, Intel Xeon).", "optB88-vdW single point on a slab in our DFT code, with a search for lower electronic states, 2 runs (96 to 99 atoms): 56 to 105 s each on 16 vCPUs (AMD EPYC, Intel Xeon).", "RPBE single point on a slab in our DFT code, with a search for lower electronic states, 2 runs (96 to 99 atoms): 47 s each on 16 vCPUs (AMD EPYC, Intel Xeon).", "searches for saddles and their ends with a learned potential, and not DFT (99 atoms): 7 s on one shared H100.", "rev-vdW-DF2 force constants of an adsorbate by finite differences in our DFT code (99 atoms): 901 s on 16 vCPUs (Intel Xeon)."]}